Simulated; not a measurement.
{"formula": "MoO2Br2", "space_group": "Cc", "property": "band gap", "method": {"name": "HSE06, without phonons or spin–orbit coupling, but for the values that name the coupling", "program": "dft", "known_error": "In our tests on 25 oxides of early transition metals to which it gave 2 to 4 eV, HSE06 missed the measured gap, mostly an edge of absorption, by 0.4 eV on average, and was usually too wide."}, "notes": ["The change that spin–orbit coupling makes to the gap is from HSE06 made self-consistent with it.", "Coordinates of k are in the reciprocal axes of the conventional cell."], "structure": {"cell": {"a": 15.43, "b": 3.91, "c": 7.65, "beta": 104.21}, "sites": [["Mo", "4a", 0, 0.0686, 0], ["O", "4a", 0, 0.0111, 0.7742], ["O", "4a", 0, 0.4927, 0.5197], ["Br", "4a", 0.1611, 0.0198, 0.6227], ["Br", "4a", 0.3389, 0.4805, 0.9632]], "relaxed_in": "r²SCAN+rVV10", "starting_structure": "a calculated one from the Materials Project"}, "values": {"band_gap_eV": 2.13, "gap_type": "indirect, but nearly direct", "valence_top_at": "Γ", "conduction_bottom_at": "zone-boundary point k = (1, 0, 0)", "least_direct_gap_eV": 2.14, "least_direct_gap_at": "Γ", "band_gap_with_spin_orbit_eV": 1.98, "valence_top_with_spin_orbit_at": "near k = (0, 0.06, 0)", "least_direct_gap_with_spin_orbit_eV": 2.0}, "ground_state": {"method": "r²SCAN+rVV10", "program": "dft", "energy_above_hull_meV_per_atom": 0, "band_gap_eV": 1.52, "magnetic_order": "none"}, "run_times": {"this_property": ["HSE06 single point with band energies (10 atoms, 36 k-points, bands at 4 k-points): 15 s on 16 vCPUs (AMD EPYC).", "r²SCAN+SOC single point with band energies (10 atoms, 36 k-points, with a search for the band edges over many further k-points): 10 s on 16 vCPUs (AMD EPYC).", "HSE06+SOC single point with band energies (10 atoms, 36 k-points, bands at 2 k-points): 2.6 min on 16 vCPUs (AMD EPYC).", "r²SCAN single point, 2 runs (10 atoms): 7 s (36 k-points) and 16 s (160 k-points) on 4 vCPUs (AMD EPYC).", "r²SCAN single point with band energies (10 atoms, 36 k-points, bands at 109 k-points): 9 s on 16 vCPUs (AMD EPYC).", "r²SCAN single point with band energies (10 atoms, 36 k-points, bands at 32 k-points): 14 s on 4 vCPUs (AMD EPYC).", "Together these used 53 vCPU-minutes."]}}